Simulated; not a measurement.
{"property": "binding energies and charge levels of a defect pair", "host": "wurtzite GaN", "formula": "GaN", "space_group": "P6_3mc", "defect": "C on a site of Ga next to Mn on a site of Ga", "symbol": "C_Ga–Mn_Ga", "method": "The defects' values and the gaps are calculated by DFT, and not measured. The main ones are the hybrid HSE06's, with r²SCAN's beside them where those were obtained. The program is the DFT code, a plane-wave PAW code, at 420 eV, with one mean-value k-point in each supercell. In every functional the cell is held at r²SCAN's lattice, and the host's sites and the distances between them are r²SCAN's. At each charge r²SCAN relaxed many starts in the small cell (sites, bonds made or broken, spins and random moves), and the best of those in the main cell. HSE06 then relaxed the best few at the charges that might be stable, with further starts where a carrier might settle on one atom. Charged cells have Kumagai and Oba's correction (Phys. Rev. B 89, 195205), by our own code, with the static permittivity. Band edges are the perfect crystal's in the same functional, a hybrid's from a coarse mesh plus r²SCAN's change to a fine one, and they aren't shifted to the measured gap. As a check of the size, r²SCAN's lowest structures were relaxed again in the large cell. There is no spin–orbit coupling, dispersion term or vibrational energy. Each run's spin is collinear and fixed. Open shells with no net spin were tried only on dangling bonds in a covalent crystal, or where some moments had turned over by themselves. Holes on separate anions were mostly tried only with parallel spins, so their net spin is undecided.", "known_error": "Against 60 measured levels of pairs, most of them in Si and none a deep one in an oxide, this method's HSE06 missed by 0.09 eV on average and by at most 0.42, so close levels or spins may be in the wrong order, and 14 of the 60 came out metastable or at or beyond a band's edge. Against 18 measured binding energies HSE06 missed by 0.21 eV on average and by at most 0.74, nearly always binding too strongly. Other functionals' values weren't checked against measurements. Levels in wide-gap oxides and nitrides are probably less sure, since they move with the share of exact exchange. The large cell moved about 95% of r²SCAN's levels and bindings by 0.09 eV or less, though it tends to move a layered host's further. Searching 61 defects again, with three times the random moves, found a lower state in HSE06 for 5 of them, by 0.2 to 0.5 eV, and at 7 of 183 stable charges.", "definitions": "The two parts are nearest neighbours of their kinds of site, and an interstitial lies beside its partner or on an atom beside it. A binding energy is the separate parts' energy less the pair's, so it's positive where they attract. At a fixed charge the parts share it in the cheapest way that their counted states allow, which may leave a hole (h⁺) or an electron (e⁻) to the crystal. At a given Fermi level each has its own stable charge, and electrons come and go at that level. A neutral defect is the lowest of its neutral state and its charged ones with their carriers given to the crystal, at the band's edge or self-trapped. Each charge has the lowest sites, shape and spin that were found for it, so a level may join states on unlike sites. Levels are thermodynamic. Stable charges, structures and unlabelled values are HSE06's. A level at or just beyond an edge is of a localised state, and may lie inside the real gap, above all where HSE06's is too narrow. Another functional's values are for the same charges, from its own valence band, and may lie outside its own gap. They're left out where no such state was obtained in it, or its lowest isn't counted. A state isn't counted if a carrier has over 30% of its weight spread on the far half of the atoms, so shallow, hydrogen-like levels are missing, and such a donor or acceptor shows as charged across the gap. Nor is one in which the host breaks down at an extreme charge, by joining its anions with more holes than the parts bring or by further atoms leaving their sites, though most that have a milder charge's shape do count, as do most pairs with v_O at +2. Such states weren't searched in full. A state's energy is its cell's less the perfect cell's, with its electrons exchanged at the valence band's top and no reservoir for its atoms. Its nearest atoms are in Å from its middle. An atom's moment is the spin in its share of the cell, which can be a neighbour's dangling bond's. A small v is a vacancy.", "notes_with_values_in_HSE06_unless_they_name_another_method": [], "band_gap_eV": {"HSE06": 3.2, "r2SCAN": 2.35}, "binding_energies": {"at_fixed_charge": [{"reaction": "C_Ga(+1) + Mn_Ga(+2) → C_Ga–Mn_Ga(+3)", "binding_eV": {"HSE06": 0.25, "r2SCAN": 0.24, "r2SCAN_in_the_large_cell": 0.27}}, {"reaction": "C_Ga(+1) + Mn_Ga(+1) → C_Ga–Mn_Ga(+2)", "binding_eV": {"HSE06": 0.22, "r2SCAN": 0.19, "r2SCAN_in_the_large_cell": 0.22}}, {"reaction": "C_Ga(+1) + Mn_Ga(0) → C_Ga–Mn_Ga(+1)", "binding_eV": {"HSE06": 0.38, "r2SCAN": 0.38, "r2SCAN_in_the_large_cell": 0.39}}, {"reaction": "C_Ga(+1) + Mn_Ga(-1) → C_Ga–Mn_Ga(0)", "binding_eV": {"HSE06": 0.81, "r2SCAN": 0.87, "r2SCAN_in_the_large_cell": 0.83}}], "by_fermi_level_in_HSE06": [{"fermi_level": "the valence band's top", "reaction": "C_Ga(+2) + Mn_Ga(+2) + e⁻ → C_Ga–Mn_Ga(+3)", "binding_eV": {"HSE06": 0.1}}, {"fermi_level": "mid-gap", "reaction": "C_Ga(+1) + Mn_Ga(0) + e⁻ → C_Ga–Mn_Ga(0)", "binding_eV": {"HSE06": 0.81}}, {"fermi_level": "the conduction band's bottom", "reaction": "C_Ga(+1) + Mn_Ga(-1) → C_Ga–Mn_Ga(0)", "binding_eV": {"HSE06": 0.81}}], "between_neutral_defects_in_HSE06": {"binding_eV": {"HSE06": 2.41}, "with_their_carriers_in_the_crystal": ["C_Ga(+1)"]}}, "stable_charges_in_HSE06": [3, 2, 1, 0], "charge_transition_levels": [{"transition": "(+3/+2)", "above_valence_band_eV": {"HSE06": 0.47, "r2SCAN": 0.43, "r2SCAN_in_the_large_cell": 0.45}, "below_conduction_band_in_HSE06_eV": 2.72}, {"transition": "(+2/+1)", "above_valence_band_eV": {"HSE06": 0.7, "r2SCAN": 0.62, "r2SCAN_in_the_large_cell": 0.64}, "below_conduction_band_in_HSE06_eV": 2.49}, {"transition": "(+1/0)", "above_valence_band_eV": {"HSE06": 1.16, "r2SCAN": 0.94, "r2SCAN_in_the_large_cell": 0.97}, "below_conduction_band_in_HSE06_eV": 2.03}], "parts_alone": {"C_Ga": {"stable_charges_in_HSE06": [2, 1], "charge_transition_levels": [{"transition": "(+2/+1)", "above_valence_band_eV": {"HSE06": 0.16, "r2SCAN": -0.27, "r2SCAN_in_the_large_cell": -0.27}, "below_conduction_band_in_HSE06_eV": 3.04}]}, "Mn_Ga": {"stable_charges_in_HSE06": [2, 1, 0, -1], "charge_transition_levels": [{"transition": "(+2/+1)", "above_valence_band_eV": {"HSE06": 0.44, "r2SCAN": 0.38, "r2SCAN_in_the_large_cell": 0.4}, "below_conduction_band_in_HSE06_eV": 2.76}, {"transition": "(+1/0)", "above_valence_band_eV": {"HSE06": 0.86, "r2SCAN": 0.81, "r2SCAN_in_the_large_cell": 0.8}, "below_conduction_band_in_HSE06_eV": 2.34}, {"transition": "(0/-1)", "above_valence_band_eV": {"HSE06": 1.6, "r2SCAN": 1.42, "r2SCAN_in_the_large_cell": 1.41}, "below_conduction_band_in_HSE06_eV": 1.6}]}}, "states": [{"method": "HSE06", "charge": 4, "stable_for_fermi_levels_eV": null, "net_spin_μB": 1, "structure": "One C lies 0.54 Å from a 4-fold site of Ga, with 3 N at 1.40 to 1.42 Å. One Mn lies on a 4-fold site of Ga, with 4 N at 1.72 to 1.82 Å. Those two atoms are 3.69 Å apart. Its largest moments, in μB, are 1.93 on Mn and -0.68 on N. With opposed moments it may be a broken-symmetry stand-in, in which case the true spin state and the gaps to other spins may differ.", "energy_eV": {"HSE06": 3421.937}, "of_which_Kumagai_Oba_correction_eV": 2.188}, {"method": "HSE06", "charge": 3, "stable_for_fermi_levels_eV": [0.0, 0.47], "net_spin_μB": 2, "structure": "One C lies 0.59 Å from a 4-fold site of Ga, with 3 N at 1.39 to 1.41 Å. One Mn lies on a 4-fold site of Ga, with 4 N at 1.67 to 1.86 Å. Those two atoms are 3.71 Å apart. Its largest moments, in μB, are 2.10 on Mn.", "energy_eV": {"HSE06": 3420.843}, "of_which_Kumagai_Oba_correction_eV": 1.19, "nearest_atoms": ["C 0.00 1.23 1.38", "Mn 0.00 -1.23 -1.38", "N 0.00 0.89 2.73", "N 1.22 1.51 0.74", "N -1.22 1.52 0.74", "N 0.00 -1.41 0.28", "N 1.50 -2.08 -2.01", "N -1.50 -2.08 -2.01", "N 0.00 0.52 -1.99"], "next_state_found": {"method": "HSE06", "higher_by_eV": {"HSE06": 0.1}, "net_spin_μB": 2, "structure": "One C lies 0.54 Å from a 4-fold site of Ga, with 3 N at 1.40 to 1.42 Å. One Mn lies on a 4-fold site of Ga, with 4 N at 1.67 to 1.84 Å. Those two atoms are 3.66 Å apart. Its largest moments, in μB, are 2.10 on Mn."}}, {"method": "HSE06", "charge": 2, "stable_for_fermi_levels_eV": [0.47, 0.7], "net_spin_μB": 3, "structure": "One C lies 0.59 Å from a 4-fold site of Ga, with 3 N at 1.39 to 1.41 Å. One Mn lies on a 4-fold site of Ga, with 4 N at 1.72 to 1.96 Å. Those two atoms are 3.69 Å apart. Its largest moments, in μB, are 3.05 on Mn and -0.23 on N.", "energy_eV": {"HSE06": 3421.315}, "of_which_Kumagai_Oba_correction_eV": 0.483, "nearest_atoms": ["C 0.00 1.22 1.38", "Mn 0.00 -1.22 -1.38", "N 0.00 0.88 2.73", "N 1.22 1.50 0.73", "N -1.22 1.51 0.73", "N 0.01 -1.47 0.32", "N -0.01 0.57 -2.02", "N -1.62 -2.10 -2.02", "N 1.63 -2.11 -2.01"], "next_state_found": {"method": "HSE06", "higher_by_eV": {"HSE06": 0.11}, "net_spin_μB": 3, "structure": "One C lies 0.53 Å from a 4-fold site of Ga, with 3 N at 1.41 Å. One Mn lies on a 4-fold site of Ga, with 4 N at 1.73 to 2.00 Å. Those two atoms are 3.65 Å apart. Its largest moments, in μB, are 3.05 on Mn and -0.19 on N."}}, {"method": "HSE06", "charge": 1, "stable_for_fermi_levels_eV": [0.7, 1.16], "net_spin_μB": 4, "structure": "One C lies on a 4-fold site of Ga, with 4 N at 1.52 to 1.57 Å. One Mn lies on a 4-fold site of Ga, with 4 N at 1.95 to 2.08 Å. Those two atoms are 3.13 Å apart. Its largest moments, in μB, are 3.81 on Mn.", "energy_eV": {"HSE06": 3422.019}, "of_which_Kumagai_Oba_correction_eV": 0.101, "nearest_atoms": ["C 0.79 0.45 -1.28", "Mn -0.79 -0.45 1.28", "N 0.77 0.45 0.25", "N 2.05 -0.29 -1.80", "N 0.77 1.93 -1.80", "N -0.50 -0.29 -1.79", "N -2.40 0.50 0.73", "N -0.77 -2.34 0.73", "N -0.87 -0.50 3.24"], "next_state_found": {"method": "HSE06", "higher_by_eV": {"HSE06": 0.08}, "net_spin_μB": 4, "structure": "One C lies 0.60 Å from a 4-fold site of Ga, with 3 N at 1.37 to 1.43 Å. One Mn lies on a 4-fold site of Ga, with 4 N at 1.92 to 2.40 Å. Those two atoms are 3.36 Å apart. Its largest moments, in μB, are 3.87 on Mn."}}, {"method": "HSE06", "charge": 0, "stable_for_fermi_levels_eV": [1.16, 3.2], "net_spin_μB": 5, "structure": "One Mn lies on a 4-fold site of Ga, with 4 N at 2.05 to 2.33 Å. One C lies 0.61 Å from a 4-fold site of Ga, with 3 N at 1.36 to 1.43 Å. Those two atoms are 3.30 Å apart. Its largest moments, in μB, are 4.57 on Mn.", "energy_eV": {"HSE06": 3423.182}, "of_which_Kumagai_Oba_correction_eV": 0, "nearest_atoms": ["Mn 0.00 1.18 1.15", "C 0.00 -1.18 -1.15", "N 0.00 -0.94 0.18", "N 1.24 -1.47 -1.81", "N -1.24 -1.47 -1.81", "N -1.68 2.21 0.61", "N 1.68 2.22 0.60", "N 0.00 1.23 3.26", "N 0.00 1.37 -1.97"], "next_state_found": {"method": "HSE06", "higher_by_eV": {"HSE06": 0.1}, "net_spin_μB": 5, "structure": "One Mn lies on a 4-fold site of Ga, with 4 N at 2.06 to 2.16 Å. One C lies on a 4-fold site of Ga, with 4 N at 1.49 to 1.60 Å. Those two atoms are 3.14 Å apart. Its largest moments, in μB, are 4.54 on Mn."}}, {"method": "HSE06", "charge": -1, "stable_for_fermi_levels_eV": null, "net_spin_μB": 4, "structure": "One Mn lies on a 4-fold site of Ga, with 4 N at 2.07 to 2.18 Å. One C lies 0.59 Å from a 4-fold site of Ga, with 3 N at 1.43 to 1.48 Å. Those two atoms are 3.23 Å apart. Its largest moments, in μB, are 4.54 on Mn and -0.57 on C. With opposed moments it may be a broken-symmetry stand-in, in which case the true spin state and the gaps to other spins may differ.", "energy_eV": {"HSE06": 3426.772}, "of_which_Kumagai_Oba_correction_eV": 0.228}], "search": {"charges_tried": [-1, 0, 1, 2, 3, 4, 5], "r2SCAN_relaxations_in_the_small_cell": 406, "r2SCAN_relaxations_in_the_main_cell": 47, "HSE06_relaxations": 27}, "host_crystal": {"lattice": "relaxed in r²SCAN", "primitive_cell_Å": ["3.1830 0.0000 0.0000", "-1.5915 2.7566 0.0000", "0.0000 0.0000 5.1833"], "atoms_Å": ["Ga 0.0000 1.8377 0.0001", "Ga 1.5915 0.9189 2.5917", "N 0.0000 1.8377 1.9530", "N 1.5915 0.9189 4.5447"], "static_permittivity_in_r2SCAN_xx_yy_zz": [9.6, 9.6, 10.6], "supercells": {"small": {"atoms": 72, "nearest_image_Å": 9.9}, "main": {"atoms": 156, "nearest_image_Å": 12.6, "matrix": [[3, -1, 1], [-2, -3, 2], [1, -2, -2]], "k_point": [0.23, 0.27, 0.25]}, "large": {"atoms": 312, "nearest_image_Å": 16.4}}}, "run_times": ["search of many r²SCAN relaxations, four at a time, in the small cell, 10 runs (72 atoms): 1,025 to 2,180 s each on 16 vCPUs (AMD EPYC).", "r²SCAN relaxation, in the main cell, 52 runs: 49 to 646 s each on 8 vCPUs (AMD EPYC, Intel Xeon).", "HSE06 band edges, in the primitive cell (4 atoms): 11 s on 32 vCPUs (AMD EPYC).", "r²SCAN band edges, in the primitive cell, 2 runs (4 atoms): 6 to 9 s each on 32 vCPUs (AMD EPYC).", "HSE06 relaxation, in the main cell, 28 runs: 6 to 29 s each on one H100.", "r²SCAN relaxation, in the large cell: 58 s on 32 vCPUs (AMD EPYC).", "r²SCAN relaxation, in the large cell, 4 runs: 9 to 11 s each on one H100."]}